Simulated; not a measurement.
{"formula": "Ba2Lu(BO3)2Cl", "space_group": "P2_1/m", "property": "relaxed structure and formation energy", "method": {"name": "r²SCAN", "program": "dft", "known_error": "On oxides and halides in our tests, it missed measured formation enthalpies by 0.07 eV per atom and volumes by 1% on average. Its competing phases and elements may have used any of our builds. Put on one zero, their energies agreed within 0.13 meV per atom in nine of ten, but about one magnetic run in fifty ended in another state."}, "notes": ["A learned potential took the relaxation's first steps, and DFT finished it. No distortion of lower symmetry was looked for, except any that an order of spins or orbitals brings, so the crystal may be unstable against one.", "The hull is built from a list of measured and predicted phases of these elements, in the same method. Most of those were relaxed by a learned potential and then loosely by DFT, which in a few left the potential's cell as it was.", "A label such as Ba1 counts that element's sites, in the structure's order.", "Our list of phases has no other structure of this formula, so none was compared.", "The relaxed crystal is itself among the listed phases, one from the Materials Project.", "The gap in r²SCAN is typically 20 to 30% too narrow, by our tests."], "structure": {"cell": {"a": 6.388, "b": 5.271, "c": 11.229, "beta": 96.27}, "sites": [["Ba", "2e", 0.0903, 0.25, 0.2036], ["Ba", "2e", 0.3445, 0.25, 0.5771], ["Lu", "2e", 0.3488, 0.25, 0.9151], ["B", "2e", 0.6223, 0.25, 0.2707], ["B", "2e", 0.7902, 0.25, 0.9292], ["O", "2e", 0.4769, 0.25, 0.3521], ["O", "2e", 0.9952, 0.25, 0.9094], ["O", "4f", 0.2933, 0.5259, 0.7669], ["O", "4f", 0.3265, 0.5299, 0.064], ["Cl", "2e", 0.8522, 0.25, 0.5874]], "relaxed_in": "r²SCAN", "before_relaxation": {"source": "a calculated one from the Materials Project", "space_group": "P2_1/m", "cell": {"a": 6.425, "b": 5.312, "c": 11.384, "beta": 96.01}, "sites": [["Ba", "2e", 0.0946, 0.25, 0.2036], ["Ba", "2e", 0.3433, 0.25, 0.5793], ["Lu", "2e", 0.347, 0.25, 0.9161], ["B", "2e", 0.6251, 0.25, 0.2691], ["B", "2e", 0.7894, 0.25, 0.9312], ["O", "2e", 0.4822, 0.25, 0.3524], ["O", "2e", 0.9959, 0.25, 0.9127], ["O", "4f", 0.291, 0.5199, 0.768], ["O", "4f", 0.3302, 0.5288, 0.0631], ["Cl", "2e", 0.8519, 0.25, 0.5886]]}}, "values": {"formation_energy_eV_per_atom": -3.184, "energy_above_hull_meV_per_atom": 0, "cohesive_energy_eV_per_atom": 6.44, "band_gap_eV": 4.78, "gap_is_direct": false, "least_direct_gap_eV": 4.87, "density_g_per_cm3": 5.33, "volume_Å3_per_atom": 15.66, "magnetic_order": "none", "dimensions_of_bonding": 3, "is_polar": false, "nearest_neighbours_Å": {"B–O": 1.35, "Lu–O": 2.21, "Ba–O": 2.63, "Ba–Cl": 3.16}, "neighbours": {"Ba1": "8 O at 2.73 to 3.29 Å and 2 Cl at 3.52 Å", "Ba2": "5 O (2 at 2.63, 1 at 2.75 and 2 at 2.95 Å) and 4 Cl (1 at 3.16, 1 at 3.23 and 2 at 3.38 Å)", "Lu": "7 O (2 at 2.21, 3 at 2.25 and 2 at 2.37 Å)", "B1 and B2": "3 O at 1.35 to 1.39 Å", "O1": "1 B at 1.37 Å and 4 Ba (1 at 2.75, 1 at 2.82 and 2 at 2.95 Å)", "O2": "1 B at 1.35 Å, 1 Lu at 2.25 Å and 3 Ba (2 at 2.95 and 1 at 3.29 Å)", "O3": "1 B at 1.38 Å, 1 Lu at 2.21 Å and 2 Ba at 2.63 and 2.77 Å", "O4": "1 B at 1.39 Å, 2 Lu at 2.25 and 2.37 Å and 1 Ba at 2.73 Å", "Cl": "6 Ba at 3.16 to 3.52 Å"}, "shortest_distances_of_other_pairs_Å": {"Ba–B": 3.14, "Lu–Lu": 3.68, "Ba–Lu": 3.79, "Ba–Ba": 3.83}, "lowest_mixture_of_other_formulas": [{"formula": "Ba3Lu(BO3)3", "space_group": "P6_3cm", "share_of_atoms": 0.667, "formation_energy_eV_per_atom": -3.164, "structure_is_from": "the Materials Project"}, {"formula": "LuBO3", "space_group": "C2/c", "share_of_atoms": 0.208, "formation_energy_eV_per_atom": -3.334, "structure_is_by_analogy": true}, {"formula": "BaCl2", "space_group": "Fm-3m", "share_of_atoms": 0.125, "formation_energy_eV_per_atom": -2.951, "structure_is_from": "the Materials Project"}], "energy_above_that_mixture_meV_per_atom": -11}, "notes_on_the_results": {"notes": ["Through its 8 O and 2 Cl, Ba1 shares faces with 1 Ba and 1 Lu, edges with 8 Ba, 2 Lu and 3 B, and corners with 2 Ba, 2 Lu and 2 B. Through its 5 O and 4 Cl, Ba2 shares faces with 3 Ba, edges with 8 Ba, 1 Lu and 2 B, and corners with 4 Ba and 1 B. Through its 7 O, Lu shares a face with 1 Ba, edges with 3 Ba, 2 Lu and 1 B, and corners with 2 Ba and 5 B. Through its 3 O, B1 shares edges with 3 Ba, and corners with 2 Ba and 2 Lu. Through its 3 O, B2 shares edges with 2 Ba and 1 Lu, and corners with 1 Ba and 3 Lu.", "The formation energy is relative to bcc Ba, hcp Lu (ferromagnetic in r²SCAN, unlike the real metal; the moments lower that metal by about 25 meV per Lu atom), α-rhombohedral B, O₂ molecules and Cl₂ molecules.", "The BaCl₂ in the mixture lies 4 meV per atom below its usual form, which is in space group Pnma (COD 1528836).", "No moments survive from a start with parallel spins.", "The band gap is indirect, from the zone-boundary point k = (0.5, 0, 0) to Γ. The least direct gap lies at Γ. Here k is in the reciprocal axes of the conventional cell."]}, "run_times": {"relaxation_and_ground_state": ["The learned potential PET-MAD, first guess at the structure, which DFT may not use (24 atoms): 11 s on 4 vCPUs (Intel Xeon).", "r²SCAN single point (24 atoms, 24 k-points, spin-polarised): 44 s on 4 vCPUs (Intel Xeon).", "r²SCAN single point (24 atoms, 108 k-points): 18 s on 16 vCPUs (Intel Xeon).", "r²SCAN relaxation (24 atoms, 24 k-points, 6 steps): 16 s on 16 vCPUs (Intel Xeon).", "r²SCAN single point with band energies, 2 runs (24 atoms, 24 k-points): 12 s (bands at 30 k-points) and 15 s (bands at 71 k-points) on 16 vCPUs (Intel Xeon).", "Together these used 20 vCPU-minutes."]}}